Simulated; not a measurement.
{"formula": "Co3Pt12Zn", "space_group": "P4/mmm", "property": "magnetic ground state among collinear orders", "method": {"name": "r²SCAN", "program": "dft", "known_error": "On metals of V to Ni other than oxides and halides in our tests, it told rightly whether a magnet has a net moment or is an antiferromagnet in 82 of 96, made strong magnets' net moments 14% too large on average, and gave moments to 13 of 22 that have no magnetic order. Its competing phases and elements may have used any of our builds. Put on one zero, their energies agreed within 0.13 meV per atom in nine of ten, but about one magnetic run in fifty ended in another state."}, "notes": ["The moments are spins alone, and a site's is that within a sphere whose radius is about 0.4 of its atom's shortest bond.", "A label such as Co1 counts that element's sites, in the structure's order.", "The values with spin–orbit coupling rest on a further run, with no atom moved and the spins started along c. All the others leave it out.", "Moments that are too large can reverse the polarisation's sign, as they do in iron.", "In our tests r²SCAN made most magnetic metals' net moments too large, a few by over half. A weak moment can be several times too large, and even a large one may not be real."], "caution": "Some of these results are doubtful; see the notes after them.", "values": {"magnetic_order": "ferromagnetic", "kind_of_order_is_decided_in_this_method": false, "net_moment_μB_per_formula_unit": 9.04, "magnetisation_T": 0.45, "site_moments_μB": {"Co1": 2.26, "Co2": 2.29, "Pt1": 0.33, "Pt2": 0.06, "Pt3": 0.23, "Pt4": 0.29, "Pt5": 0.15}, "spin_polarisation_at_fermi_level_percent": -5, "with_spin_orbit": {"sizes_of_spin_moments_μB": {"Co": 2.28, "Pt": {"from": 0.05, "to": 0.28}}, "net_spin_moment_μB_per_formula_unit": 8.73}, "without_it_on_the_same_k_points": {"sizes_of_spin_moments_μB": {"Co": 2.29, "Pt": {"from": 0.05, "to": 0.3}}, "net_spin_moment_μB_per_formula_unit": 8.79}, "list_of_orders": [{"order": "parallel spins", "energy_meV_per_magnetic_atom": 0}, {"order": "spins opposed in none of the Co1–Co2 pairs at 3.87 Å, none of the Co1–Co1 pairs at 3.88 Å and all of the Co2–Co2 pairs at 7.75 Å", "energy_meV_per_magnetic_atom": 9.2}, {"order": "spins opposed in none of the Co1–Co2 pairs at 3.87 Å, half of the Co1–Co1 pairs at 3.88 Å and none of the Co2–Co2 pairs at 7.75 Å", "energy_meV_per_magnetic_atom": 23}, {"order": "spins opposed in all of the Co1–Co2 pairs at 3.87 Å, half of the Co1–Co1 pairs at 3.88 Å and all of the Co2–Co2 pairs at 7.75 Å", "energy_meV_per_magnetic_atom": 28}]}, "structure": {"cell": {"a": 3.878, "c": 15.483}, "sites": [["Co", "1a", 0, 0, 0], ["Co", "2g", 0, 0, 0.25], ["Pt", "1c", 0.5, 0.5, 0], ["Pt", "1d", 0.5, 0.5, 0.5], ["Pt", "2h", 0.5, 0.5, 0.2491], ["Pt", "4i", 0, 0.5, 0.1245], ["Pt", "4i", 0, 0.5, 0.3733], ["Zn", "1b", 0, 0, 0.5]], "relaxed_in": "r²SCAN", "starting_structure": "a calculated one from the Alexandria database"}, "ground_state": {"method": "r²SCAN", "program": "dft", "energy_above_hull_meV_per_atom": 0}, "notes_on_the_results": {"notes": ["By their coarse meshes of k-points, the list's energies can be several meV off.", "The polarisation is averaged over about 0.1 eV, and is negative since it favours the minority spin.", "The magnetic order is undecided, since the lowest states are too close to rank with confidence. One of them has opposed spins and no net moment, and the values are for another.", "This is the lowest state found from 16 collinear starts. The list's distances and energies, per Co, are from rougher runs with fewer k-points, on the structure relaxed from parallel spins. With the full k-points, and relaxed only where that promised a gain, the best other state lies 1.6 meV per Co higher. The list leaves out further states, from +23 up."]}}